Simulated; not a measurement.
{"title": "HCl breaking the Si–N back bond (to *N) of (*N)₂(*NH)SiF, on amorphous Si₃N₄ with 4.3 NH₂ and 4.3 NH per nm², at site 2", "sort": "cleavage of a back bond", "process": "chemical etching, by neutral molecules or atoms in a vacuum, with no ions, light or solvent", "equation": "(*N)₂(*NH)SiF + HCl(g) → (*N)(*NH)SiClF + *NH", "notation": "A star marks an atom that is bound to the rest of the solid, a dot a dangling bond, and (g) one molecule or atom in the gas.", "surface": "amorphous Si₃N₄ with 4.3 NH₂ and 4.3 NH per nm². On the reacting Si atom, F took the place of NH₂. The values are those of this slab's site 2 alone, and a glass's other sites can differ widely, even with the same formula.", "molecules": ["HCl, hydrogen chloride"], "series": [{"series": "A molecule breaks one of a surface atom's bonds (the proton's relay: none; the surface: amorphous Si₃N₄ with 4.3 NH₂ and 4.3 NH per nm²; the site: 2; the bond: to *N (a back bond); the atom's end groups: F; the atom's bonds to the solid: 3)", "what_changes": "the etchant", "here": "HCl"}, {"series": "A molecule breaks one of a surface atom's bonds (the etchant: HCl; the proton's relay: none; the surface: amorphous Si₃N₄ with 4.3 NH₂ and 4.3 NH per nm²; the site: 2; the atom's end groups: F; the atom's bonds to the solid: 3; the kind of bond: one to the solid)", "what_changes": "the bond", "here": "to *N (a back bond)"}, {"series": "A molecule breaks one of a surface atom's bonds (the etchant: HCl; the proton's relay: none; the surface: amorphous Si₃N₄ with 4.3 NH₂ and 4.3 NH per nm²; the site: 2; the bond: to *N (a back bond); the atom's bonds to the solid: 3)", "what_changes": "the atom's end groups", "here": "F"}, {"series": "A molecule breaks one of a surface atom's bonds (the etchant: HCl; the proton's relay: none; the atom's end groups: F; the atom's bonds to the solid: 3; the kind of bond: one to the solid)", "what_changes": "the surface and its site, and where an atom has unlike bonds the one that breaks", "here": "amorphous Si₃N₄ with 4.3 NH₂ and 4.3 NH per nm²; site 2; (*N)₂(*NH)SiF; bond to *N (a back bond)"}, {"series": "A molecule breaks one of a surface atom's bonds (the etchant: HCl; the proton's relay: none; the surface: amorphous Si₃N₄ with 4.3 NH₂ and 4.3 NH per nm²; the site: 2; the atom's end groups at first: F; the kind of bond: one to the solid; the earlier steps' gas: HF)", "what_changes": "the number of earlier steps on that atom, and where an atom has unlike bonds the one that breaks", "here": "0, (*N)₂(*NH)SiF, bond to *N (a back bond)"}], "method": {"slab": "The slab was cut from a glass that learned NEP potentials quenched from the melt, and that r²SCAN+rVV10 relaxed to zero stress. Its lower part is held, and the cut bonds there are capped with H. The learned PET-MAD-S 1.6 annealed both the glass and the slab's top, and r²SCAN+rVV10 then chose among several forms. For this record DFT relaxed all but the 39 held atoms of the slab's 103 (Si₃₁N₄₅H₂₆F), in a periodic cell of 10.73 by 10.87 Å at 87° (1.16 nm²) that is 22.5 Å high. The cell's sides and the held atoms' places were set beforehand, with our DFT code, another plane-wave PAW code.", "dft": "Plane-wave PAW DFT in VASP 6.6.1, with a cutoff of 500 eV, the Γ point alone, Gaussian smearing of 0.01 eV and a dipole correction. Each gas is one molecule in a box, at the same cutoff. The PAW datasets are VASP's Cl_h, F_GW_new, H_GW, N_GW_new and Si, whose projectors are applied in real space on slabs. Structures were converged on r²SCAN+rVV10's own forces, to 0.03 eV/Å unless a doubt says otherwise, by our optimiser, in which a learned potential only chooses the next point. A few later relaxations took BFGS steps instead. Each energy is then a single point from a fresh start, with its total moment held at a whole number. Where a closed shell on a slab had orbitals that polarise easily, or a narrow gap, a start with opposed moments was tried too, and a triplet if that won, if the gap was narrow or, in r²SCAN+rVV10, if one atom had filled and empty levels close together. A molecule with a small gap was tried at other total moments. Other methods began from r²SCAN+rVV10's moments, and on a slab kept an open shell's total. The lowest state is given, and that search can miss a lower one. The values in HSE06-D3(BJ), rev-vdW-DF2 and RPBE are such single points on r²SCAN+rVV10's structures, and not those methods' own minima or saddles. RPBE has no dispersion term, so can put a state that dispersion binds, as it does a large adsorbed molecule, far too high. Short launches in RPBE start each run, seed its spins, and print the charges of r²SCAN+rVV10's orbitals, which they then hold still. Their energies and forces, of which VASP can warn, aren't used. HSE06's exact exchange is on VASP's coarser grid (PRECFOCK = Fast), which by an estimate puts about 1% of such cases off by 0.02 to 0.05 eV, or over 10% of a small value.", "search": "Paths were searched with the potential PET-MAD (PET-MAD-S 1.6, learned from r²SCAN without spin), with D3(BJ) added. From 2 choices of reacting atoms it relaxed 179 poses with the bonds half made, tried to climb from 28 of them to saddles, and drove the bonds from 16 other starts, and found 33 paths, repeats included. 5 of the lowest paths were then tried in DFT. The record gives one that runs downhill from the gas if there is one, and otherwise the lowest, preferring those without side reactions. Each saddle has a negative curvature in DFT, and was followed down on both sides. A lower path, or another reaction altogether, may exist. Any barrier between the gas and the path's start wasn't searched for in DFT. Beside those counts, a second search from 32 new starts, with another learned potential, offered DFT two further paths. The lowest product was also sought by a second search, from new starts. Adsorbed forms were then sought again, by 228 relaxations on PET-MAD, this time also keeping those in which a proton passes to a base. Some began on the nearby NH₂ groups, which was only tried for hydrogen halides. DFT relaxed 3 of the new forms, which gave the adsorbed complex.", "zero_point_terms": "They are harmonic, from the vibrations of 10 atoms at and around the reacting bonds, with all the others held. DFT's are from central differences of 0.03 Å, which soften the turning of an X–H, so that a free H₂'s or HF's reads up to about 200i cm⁻¹. "}, "known_errors": ["Where 17 saddles from the same search were set against experiments, mostly for small molecules on silicon and metals, r²SCAN+rVV10's energy from the gas was off by 0.38 eV on average (70% of their mean size), and too low in 16. Against seven measured activation energies of eliminations from silanes, halodisilanes and germanes in the gas, r²SCAN+rVV10 with zero-point terms was off by 0.18 eV on average (8%), and missed our mark on the changes between like reactions (0.28 eV off, or about 100% of their mean size). On those molecules ωB97M-V (7%) and CCSD(T) (5%) met our marks. The highest step of one atom's removal didn't predict the measured activation energies of eight whole etches of Si and SiO₂, and missed our mark. Three of those, all by halogens or their atoms, had a stage for which no path to a stable product was found, and the other five were off by 0.8 eV on average (about 80%). These checks, and any counts of repeated searches, are from calculations in our DFT code, another code. The quickest 26 of 28 steps that were searched afresh in both codes had the same sort of outcome, though in one a search found only a part of the path. Their r²SCAN+rVV10 barriers and other energies differed by a mean 0.018 eV (under 2%), and by at most 0.05 eV but for two reaction energies (0.13 and 0.28 eV), whose searches probably found different products. The other 2 weren't compared.", "In a random 44 steps with a whole barrier, a harder search from another seed moved that by a mean 0.04 eV (3%), and lowered no highest saddle by over 0.05 eV, but in two it found only a barrier 0.3 or 0.5 eV (5 or 48%) higher. Of eight with a partial or stray path, it lowered one by 1.05 eV (75% of those barriers' mean). Of 11 with no barrier, it gave a saddle in one. ", "Energies are electronic ones, extrapolated to no smearing, with no zero-point, thermal or entropy terms and no spin–orbit coupling. They hold for this slab and coverage, and the slab's size wasn't varied for this case.", "A lower adsorbed form may still lie nearby. "], "doubts": ["This is one patch of 1.2 nm² of one glass, whose sites differ from each other and from other patches'. Its top has tetrahedra that share an edge, which may be unusually reactive.", "Some of these results are doubtful; see the notes after them."], "reacting_bonds": {"mechanism_searched": "The reacting Si atom gains Cl, and the N atom from which it parts gains H.", "site_and_mechanism": "directly", "bonds_to_form": ["Si62–Cl104", "N56–H105"], "bonds_to_break": ["Cl104–H105", "Si62–N56"]}, "outcome": "Two saddles were found on the path.", "values": [{"quantity": "barrier, for a part of the step", "definition": "The energy of saddle 1 less that of the adsorbed complex. It's the path's largest rise from a minimum to a later saddle. The path itself starts 0.82 eV above the latter, and no barrier between those two was calculated.", "eV": {"r²SCAN+rVV10": 1.41, "HSE06-D3(BJ)": 1.46, "rev-vdW-DF2": 1.44, "RPBE": 1.41}}, {"quantity": "saddle's energy from the gas, for a part of the step", "definition": "The energy of saddle 1 less that of the reactants apart. It's negative where the saddle lies below the gas's level.", "eV": {"r²SCAN+rVV10": 0.27, "HSE06-D3(BJ)": 0.29, "rev-vdW-DF2": 0.35, "RPBE": 0.8}}, {"quantity": "reverse barrier, for a part of the step", "definition": "The energy of saddle 1 less that of the path's end. It's the largest such rise on the way back from the path's end.", "eV": {"r²SCAN+rVV10": 1.16, "HSE06-D3(BJ)": 1.26, "rev-vdW-DF2": 1.03, "RPBE": 1.06}}, {"quantity": "adsorption energy", "definition": "The energy of the adsorbed complex less that of the reactants apart. It's negative where the gas binds, and includes a proton's move to a base. Only places near the reacting sites were searched.", "eV": {"r²SCAN+rVV10": -1.14, "HSE06-D3(BJ)": -1.17, "rev-vdW-DF2": -1.09, "RPBE": -0.61}}, {"quantity": "reaction energy", "definition": "The energy of the path's end less that of the reactants apart. It's negative where the step releases energy. The product is the minimum in which this path ends, and may not be the lowest.", "eV": {"r²SCAN+rVV10": -0.89, "HSE06-D3(BJ)": -0.97, "rev-vdW-DF2": -0.68, "RPBE": -0.26}}, {"quantity": "reaction energy to the lowest product found", "definition": "The same equation's energy, to the lowest product found, which was built from another form of it by exchanging the places of unlike groups on one or two atoms, and relaxed by DFT. No path to that product was calculated. This case's series take this value. Its route or site: directly. In it N48 is bonded to H105, Si31 and Si61; Si62 is bonded to F103, N56, N68 and Cl104; Cl104 is bonded to Si62; H105 is bonded to N48.", "eV": {"r²SCAN+rVV10": -1.73, "HSE06-D3(BJ)": -1.71, "rev-vdW-DF2": -1.45, "RPBE": -1.14}, "agreement": "The slab's 3 methods with dispersion agree on the sign, and span 0.28 eV, or 16% of r²SCAN+rVV10's value. RPBE, without dispersion, has the same sign as r²SCAN+rVV10."}], "notes": ["In the adsorbed complex a proton is already shared or has passed to a base, and no other bond has changed. That is the lowest state found before the highest saddle.", "Where two minima follow each other on the path, the saddle between them wasn't located. They can differ in conformation or in bonding.", "No rate is given, since the barrier or the vibrations that were calculated don't support one."], "states": {"about": "All of these are r²SCAN+rVV10's, unless a key names another method. An atom's number is its place in the cell, and a bonded neighbour is any atom within about 1.3 times the sum of the covalent radii, which at a saddle can be a mere contact. Energies count from the surface before the step, with any arriving gas far away. An imaginary wavenumber is from DFT's curvature along a direction that the optimiser's model gave, so its size is roughly a lower limit. Stiff vibrations are the harmonic ones above 1300 cm⁻¹, of the atoms around the reacting bonds alone. A slab's gap and edges are those of the whole thin slab at its k-points, surface states and underside included, so they aren't the material's own. Where a molecule has no bound empty level, its LUMO is a state of its box. The dipole is the whole cell's, and is positive where its positive end is on top. Bader's charges are from VASP's smooth valence density, in basins that critic2 found, and in tests lay up to 0.23 e from those of our DFT code (about 6% of Si's, and 10% of H's). ", "in_order": [{"state": "the surface before the step", "is": "a minimum", "lengths_Å": {"Si62–N56": 1.78}, "stiff_vibrations_per_cm": [3567], "bonded_neighbours_Å": {"N56": "Si60 1.71, Si51 1.72, Si62 1.78", "Si62": "F103 1.61, N68 1.70, N56 1.78, N48 1.82"}, "bader_charges_e": {"N56": -2.31, "Si62": 3.11}, "gap_eV": {"r²SCAN+rVV10": 3.86, "HSE06-D3(BJ)": 4.58}, "band_edges_from_the_vacuum_eV": {"r²SCAN+rVV10": {"highest_filled": -4.75, "lowest_empty": -0.89}, "HSE06-D3(BJ)": {"highest_filled": -5.38, "lowest_empty": -0.8}}, "dipole_e_Å": 0.33}, {"state": "the arriving gas", "is": "a molecule of HCl", "lengths_Å": {"Cl104–H105": 1.28}, "stiff_vibrations_per_cm": [2979], "bonded_neighbours_Å": {"Cl104": "H105 1.28", "H105": "Cl104 1.28"}, "bader_charges_e": {"Cl104": -0.3, "H105": 0.3}, "homo_lumo_gap_eV": {"r²SCAN+rVV10": 7.79, "HSE06-D3(BJ)": 8.3}}, {"state": "the adsorbed complex", "is": "a minimum off the path, the lowest that was found before the step's heavy atoms react, which may lie at another site", "energy_eV": -1.14, "lengths_Å": {"Cl104–H105": 2.09, "H105–N91": 1.05, "Cl104–H89": 2.13}, "stiff_vibrations_per_cm": [2775, 3530], "bonded_neighbours_Å": {"H89": "N65 1.03", "N91": "H92 1.02, H105 1.05, H93 1.07, Si61 1.83", "Cl104": "none", "H105": "N91 1.05"}, "bader_charges_e": {"H89": 0.49, "N91": -1.58, "Cl104": -0.78, "H105": 0.52, "sum over the atoms from the gas": -0.26}, "gap_eV": {"r²SCAN+rVV10": 3.8, "HSE06-D3(BJ)": 4.71}, "dipole_e_Å": -0.42, "other_bonds_since_the_reactants": "N91–H105 formed"}, {"state": "the path's start", "is": "a minimum", "energy_eV": -0.32, "lengths_Å": {"Si62–Cl104": 3.81, "N56–H105": 2.43, "Cl104–H105": 1.29, "Si62–N56": 1.8}, "stiff_vibrations_per_cm": [2788, 3568], "bonded_neighbours_Å": {"N56": "Si60 1.72, Si51 1.73, Si62 1.80", "Si62": "F103 1.62, N68 1.69, N56 1.80, N48 1.81", "Cl104": "H105 1.29", "H105": "Cl104 1.29"}, "bader_charges_e": {"N56": -2.3, "Si62": 3.11, "Cl104": -0.35, "H105": 0.33, "sum over the atoms from the gas": -0.02}, "gap_eV": {"r²SCAN+rVV10": 3.86, "HSE06-D3(BJ)": 4.64}, "dipole_e_Å": 0.19}, {"state": "intermediate 1", "is": "a minimum", "energy_eV": 0.04, "lengths_Å": {"Si62–Cl104": 3.46, "N56–H105": 1.06, "Cl104–H105": 2.21, "Si62–N56": 1.97}}, {"state": "saddle 1", "is": "a saddle", "energy_eV": 0.27, "lengths_Å": {"Si62–Cl104": 3.61, "N56–H105": 1.04, "Cl104–H105": 2.59, "Si62–N56": 2.22}, "angles_deg": {"H105–Cl104–Si62": 42, "N56–Si62–Cl104": 64, "Cl104–H105–N56": 125, "Si62–N56–H105": 87}, "stiff_vibrations_per_cm": [3195, 3214], "bonded_neighbours_Å": {"N56": "H105 1.04, Si60 1.76, Si51 1.77, Si62 2.22", "Si62": "F103 1.59, N68 1.65, N48 1.73, N56 2.22", "Cl104": "none", "H105": "N56 1.04"}, "bader_charges_e": {"N56": -2.02, "Si62": 3.04, "Cl104": -0.8, "H105": 0.5, "sum over the atoms from the gas": -0.3}, "gap_eV": {"r²SCAN+rVV10": 3.59, "HSE06-D3(BJ)": 4.49}, "dipole_e_Å": -0.52}, {"state": "intermediate 2", "is": "a minimum", "energy_eV": -0.84, "lengths_Å": {"Si62–Cl104": 3.83, "N56–H105": 1.02, "Cl104–H105": 2.83, "Si62–N56": 3.16}, "stiff_vibrations_per_cm": [2981, 3441], "bonded_neighbours_Å": {"N56": "H105 1.02, Si60 1.67, Si51 1.68", "Si62": "F103 1.59, N68 1.64, N48 1.71, N91 1.81", "Cl104": "none", "H105": "N56 1.02"}, "bader_charges_e": {"N56": -2.03, "Si62": 3.14, "Cl104": -0.8, "H105": 0.49, "sum over the atoms from the gas": -0.31}, "gap_eV": {"r²SCAN+rVV10": 3.99, "HSE06-D3(BJ)": 4.81}, "dipole_e_Å": -0.4, "other_bonds_since_the_reactants": "Si62–N91 formed"}, {"state": "saddle 2", "is": "a saddle", "energy_eV": -0.61, "lengths_Å": {"Si62–Cl104": 2.98, "N56–H105": 1.04, "Cl104–H105": 2.31, "Si62–N56": 3.11}, "angles_deg": {"H105–Cl104–Si62": 60, "N56–Si62–Cl104": 65, "Cl104–H105–N56": 157, "Si62–N56–H105": 58}, "stiff_vibrations_per_cm": [3170, 3413], "bonded_neighbours_Å": {"N56": "H105 1.04, Si60 1.67, Si51 1.69", "Si62": "F103 1.59, N68 1.66, N48 1.75, N91 1.81", "Cl104": "none", "H105": "N56 1.04"}, "bader_charges_e": {"N56": -2.05, "Si62": 3.13, "Cl104": -0.81, "H105": 0.5, "sum over the atoms from the gas": -0.31}, "gap_eV": {"r²SCAN+rVV10": 4.1, "HSE06-D3(BJ)": 4.9}, "dipole_e_Å": -0.3, "other_bonds_since_the_reactants": "Si62–N91 formed"}, {"state": "the path's end", "is": "a minimum", "energy_eV": -0.89, "lengths_Å": {"Si62–Cl104": 2.27, "N56–H105": 1.02, "Cl104–H105": 2.41, "Si62–N56": 3.15}, "stiff_vibrations_per_cm": [3369, 3539], "bonded_neighbours_Å": {"N56": "H105 1.02, Si60 1.67, Si51 1.69", "Si62": "F103 1.64, N68 1.70, N91 1.82, N48 1.86, Cl104 2.27", "Cl104": "Si62 2.27", "H105": "N56 1.02"}, "bader_charges_e": {"N56": -2.02, "Si62": 3.1, "Cl104": -0.78, "H105": 0.47, "sum over the atoms from the gas": -0.31}, "gap_eV": {"r²SCAN+rVV10": 3.93, "HSE06-D3(BJ)": 4.62}, "dipole_e_Å": 0.18, "other_bonds_since_the_reactants": "Si62–N91 formed"}]}, "structures": {"about": "Positions in Å of the reacting groups and the atoms that hold them, with the vacuum along +z. The minima and saddles are r²SCAN+rVV10's. The slab is periodic in its plane, so two bonded atoms may be printed a cell apart.", "the path's start": "N48 7.77 2.45 11.43; Si51 3.63 2.45 11.63; N56 4.72 1.26 12.24; Si60 3.76 -0.16 12.25; Si62 6.45 1.74 12.44; N68 7.37 0.39 12.89; N91 8.94 3.30 13.86; F103 6.26 2.74 13.69; Cl104 5.02 0.47 15.73; H105 4.70 1.10 14.66", "saddle 1": "N48 7.87 2.52 11.41; Si51 3.59 2.48 11.65; N56 4.65 1.28 12.41; Si60 3.73 -0.21 12.28; Si62 6.78 1.88 12.60; N68 7.43 0.39 12.90; N91 8.82 2.94 13.85; F103 6.20 2.88 13.69; Cl104 5.49 -0.22 15.24; H105 4.58 1.42 13.44", "saddle 2": "N48 8.08 2.58 11.42; Si51 3.60 2.45 11.67; N56 4.51 1.21 12.35; Si60 3.65 -0.22 12.30; Si62 7.41 2.13 12.97; N68 7.51 0.47 12.88; N91 8.89 2.79 13.79; F103 6.36 3.21 13.47; Cl104 5.95 0.96 15.29; H105 4.83 1.39 13.32", "the path's end": "N48 8.09 2.53 11.43; Si51 3.59 2.45 11.64; N56 4.50 1.21 12.35; Si60 3.64 -0.22 12.30; Si62 7.39 2.20 13.12; N68 7.53 0.52 12.89; N91 8.98 2.78 13.79; F103 6.64 3.65 13.21; Cl104 6.36 1.80 15.11; H105 4.81 1.46 13.29"}, "notes_on_the_results": {"doubts": ["Cl104–H105 parted between the path's start and intermediate 1, where no saddle was located, so the saddles given are those of other parts of the step.", "The path's start lies 0.82 eV above the adsorbed complex. No path up to it was converged, so a higher saddle may lie there."]}, "run_times": ["r²SCAN+rVV10 relaxation in VASP, with the learned potential PET-MAD choosing the steps (103 atoms): 428 s on 16 vCPUs (AMD EPYC).", "r²SCAN+rVV10 single point in VASP, after a rough start in RPBE, 18 runs (103 to 105 atoms): 136 to 335 s each on 32 vCPUs (AMD EPYC, Intel Xeon).", "search for the lowest product with the learned potential PET-MAD and D3(BJ) (105 atoms): 524 s on 16 vCPUs (AMD EPYC).", "search for the step's paths with the learned potential PET-MAD and D3(BJ) (105 atoms): 4,782 s on 16 vCPUs (AMD EPYC).", "starts for a second search with the learned potential PET-MAD and D3(BJ) (105 atoms): 243 s on 8 vCPUs (AMD EPYC).", "searches for saddles and their ends with a learned potential, and not DFT (105 atoms): 66 s on one shared H100.", "single points on a second search's paths with the learned potential PET-MAD and D3(BJ) (105 atoms): 107 s on 4 vCPUs (Intel Xeon).", "r²SCAN+rVV10 relaxation in VASP, with the learned potential PET-MAD choosing the steps, 13 runs (103 to 105 atoms): 208 to 472 s each on 32 vCPUs (AMD EPYC, Intel Xeon).", "r²SCAN+rVV10 relaxation of a molecule in VASP, with the learned potential PET-MAD choosing the steps (2 atoms): 57 s on 8 vCPUs (AMD EPYC).", "r²SCAN+rVV10 single point of a molecule in VASP, after a rough start in RPBE (2 atoms): 91 s on 8 vCPUs (AMD EPYC).", "r²SCAN+rVV10 search for saddles and their ends in VASP, with the learned potential PET-MAD choosing the steps (105 atoms): 5,080 s on 32 vCPUs (AMD EPYC).", "first guesses at the step's saddles with the learned potential PET-MAD and D3(BJ) (105 atoms): 253 s on 16 vCPUs (Intel Xeon).", "relaxations with a learned potential, and not DFT (105 atoms): 34 s on one shared H100.", "checks of the proposed structures with the learned potential PET-MAD and D3(BJ) (105 atoms): 25 s on 8 vCPUs (AMD EPYC).", "r²SCAN+rVV10 relaxation in VASP, by BFGS steps (105 atoms): 734 s on 32 vCPUs (AMD EPYC).", "rev-vdW-DF2 single point in VASP, after a rough start in RPBE, 8 runs (103 to 105 atoms): 96 to 144 s each on 16 vCPUs (AMD EPYC, Intel Xeon).", "RPBE single point in VASP, after a rough start in RPBE, 8 runs (103 to 105 atoms): 86 to 126 s each on 16 vCPUs (AMD EPYC, Intel Xeon).", "HSE06-D3(BJ) single point in VASP, after a rough start in RPBE, 8 runs (103 to 105 atoms): 148 to 297 s each on 32 vCPUs (AMD EPYC, Intel Xeon).", "rev-vdW-DF2 single point of a molecule in VASP, after a rough start in RPBE (2 atoms): 48 s on 8 vCPUs (AMD EPYC).", "RPBE single point of a molecule in VASP, after a rough start in RPBE (2 atoms): 26 s on 8 vCPUs (AMD EPYC).", "HSE06-D3(BJ) single point of a molecule in VASP, after a rough start in RPBE (2 atoms): 37 s on 8 vCPUs (AMD EPYC).", "r²SCAN+rVV10 force constants by finite differences in VASP, 7 runs (103 to 105 atoms): 1,907 to 3,024 s each on 32 vCPUs (AMD EPYC, Intel Xeon).", "r²SCAN+rVV10 force constants by finite differences in VASP (2 atoms): 359 s on 8 vCPUs (AMD EPYC).", "search for adsorbed complexes with the learned potential PET-MAD and D3(BJ), 2 runs (105 atoms): 711 to 1,175 s each on 16 vCPUs (AMD EPYC)."]}